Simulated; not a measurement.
{"material": "amorphous SiO₂/largely crystalline HfO₂ with an oxide layer of 75% Ba and 25% Ge", "family": "dipole layers between amorphous silica and largely crystalline hafnia", "design": {"dopant": "Ba", "codopant": "Ge", "share": 25}, "added_cations_1e14_per_cm2": {"Ba": 5.44, "Ge": 1.81}, "method": "Learned potentials made this structure. NEP89 quenched the two films, and PET-MAD relaxed them, and then, with every mass set to 25 u, melted the middle of the stack at 5000 K, held it at 3200 K for 4.5 ps, cooled it to 1400 K in 9 ps and then to 100 K, and relaxed it. r²SCAN at 500 eV (PAW, Γ point, dipole correction) then relaxed it for up to 12 steps, towards 0.12 eV/Å. Atoms tagged 0 stayed where the potentials put them, and those tagged 2 moved as one body. The undoped stacks' and crystalline oxides' values were calculated beforehand in the DFT code, with the same PAW files. A threshold shift is the vacuum step of a blank, which is the same stack with a layer of HfO₂, less this stack's.", "check_against_measurements": "This method missed its check: for six elements, differences between mean shifts were 0.32 V off, where 0.25 was allowed and predicting no change gives 0.44. That supports a large change's direction, and not its size. The other quantities are unchecked. No measured shift was compared for Ba. No measured shift was compared for Ge.", "limits": "There is no silicon channel, gate metal or fixed charge, and the layer was put at the interface by hand. The potentials have no explicit long-range electrostatics. PET-MAD's energies favour large dipoles more than r²SCAN's do, so it probably exaggerates differences between layers. The slab's free faces can set its gap. The melt's height is fixed by an assumed volume for each oxide, which the added thickness mostly repeats.", "note": "This is one small glass. Its step scatters from glass to glass by 0.6 to 1.2 V, depending on the layer, so only the mean of many is a prediction. A state's shares are as the DFT code divides it among the atoms, and another division would give other shares.", "zero_of_the_shifts": "The blank only adds HfO₂ to HfO₂, which should shift nothing, yet its vacuum step lies 0.26 ± 0.05 V from that of the stack with no layer, for an unknown cause. So the zero of these shifts is unsure by about that much, and those from the blank were mostly more negative than the measured ones.", "threshold_shift_of_all_cells_V": {"mean": -1.152, "standard_error": 0.093, "cells": 126, "mean_from_the_stack_with_no_layer": -0.889}, "r2SCAN": {"vacuum_step_hafnia_less_silica_eV": -2.454, "slab_gap_eV": 2.569, "highest_filled_state_shares": {"O": 0.94, "Si": 0.06, "Hf": 0.0, "Ge": 0.0, "Ba": 0.0}, "lowest_empty_state_shares": {"O": 0.52, "Si": 0.0, "Hf": 0.27, "Ge": 0.2, "Ba": 0.01}, "threshold_shift_V": 1.165, "largest_force_left_eV_per_angstrom": 0.103, "dopants": {"Ba": {"effective_coordination_number": 5.99, "oxygen_bond_angstrom": 2.762, "share_of_its_oxygens_on_Si": 0.67, "share_of_its_oxygens_on_Hf": 0.33}, "Ge": {"effective_coordination_number": 3.96, "oxygen_bond_angstrom": 1.765, "share_of_its_oxygens_on_Si": 0.12, "share_of_its_oxygens_on_Hf": 0.75}}, "Si_O_Si_bridges": 42, "oxygens_on_one_Si": 12, "O_O_bonds": 0}, "structure_from_the_learned_potentials": {"cell_angstrom": [10.5, 10.5, 29.0], "elements": "O O O Si O Si Si Si Si O O O Si O O Si O O Si O Si O O Si O Si O Si O Si O O O O O Si O O Si O Si O O O O O O Si O O O O O O O Si O Si Si Si Si O Si O O O O O Si O O O O Hf O Hf Hf O O O O O O O O O Hf Hf O O O Hf O Hf O O O O Hf O Hf O O O Hf O Hf Hf O O O O Hf Hf Hf O Hf Hf O Hf O O O Hf Hf Hf O O O Hf O Hf O O O O O O O O Hf O O O Ge Ba O O Ge Ba O O Ba O Ba O O O Ba O Ba O", "tags": "101001111001011111000011000010001111110101010010000100011110101101010100221221221222211121211122222122112111212212211112111122121221112121111222111111111111111111", "positions_angstrom": [[2.013, 4.777, 10.266], [8.64, 5.703, 7.295], [2.116, 9.771, 8.954], [5.654, 4.928, 6.485], [6.681, 10.021, 8.595], [5.349, 0.325, 8.348], [0.015, 6.349, 16.827], [1.766, 4.418, 11.826], [1.127, 4.507, 8.867], [6.353, 4.644, 7.932], [8.553, 8.902, 7.177], [0.105, 0.653, 11.538], [1.719, 0.686, 8.276], [7.887, 0.416, 11.774], [5.623, 4.716, 11.421], [9.301, 10.238, 11.195], [4.398, 9.647, 7.722], [9.389, 8.819, 11.902], [2.967, 1.622, 5.707], [2.766, 3.223, 5.396], [8.082, 9.222, 8.674], [2.188, 3.916, 7.765], [7.86, 7.901, 9.551], [1.414, 1.481, 11.139], [8.873, 7.211, 5.148], [7.969, 4.474, 8.142], [9.904, 9.843, 5.136], [2.728, 4.519, 6.35], [7.97, 5.598, 12.191], [0.227, 0.651, 5.677], [0.451, 7.987, 6.518], [4.494, 1.259, 5.214], [7.188, 1.59, 14.17], [9.153, 10.149, 9.552], [7.848, 4.555, 9.784], [3.331, 8.764, 8.558], [1.51, 1.681, 9.537], [4.441, 6.893, 12.277], [8.563, 2.838, 5.754], [4.505, 9.435, 11.923], [8.208, 5.837, 5.724], [7.517, 3.013, 11.968], [2.876, 1.287, 7.301], [2.826, 0.855, 11.672], [8.455, 3.114, 7.368], [5.592, 3.574, 5.62], [2.093, 8.04, 11.932], [9.53, 8.482, 5.964], [0.432, 0.506, 7.293], [6.58, 5.996, 5.677], [1.726, 0.815, 5.015], [10.215, 3.964, 9.209], [4.114, 5.325, 6.611], [0.811, 6.047, 8.304], [7.326, 1.817, 5.339], [4.682, 5.288, 12.603], [4.675, 0.714, 9.787], [4.368, 0.486, 11.362], [3.588, 8.093, 11.481], [1.43, 6.865, 7.052], [7.034, 1.562, 12.594], [1.761, 5.754, 5.901], [7.26, 4.479, 11.278], [3.214, 4.582, 12.647], [8.563, 4.352, 5.068], [5.438, 1.325, 12.217], [5.712, 1.647, 7.452], [3.937, 8.062, 9.891], [5.797, 2.002, 5.882], [5.355, 5.132, 14.08], [2.737, 7.598, 7.682], [9.898, 2.016, 5.373], [8.214, 3.079, 22.172], [9.688, 10.078, 23.556], [1.175, 10.242, 18.119], [9.69, 3.078, 23.556], [1.85, 8.328, 22.453], [6.858, 8.436, 20.313], [0.484, 4.826, 23.924], [2.964, 6.578, 22.169], [9.108, 3.109, 18.208], [5.685, 6.58, 21.975], [8.543, 1.329, 23.985], [3.291, 4.828, 23.983], [8.212, 6.581, 22.173], [3.259, 1.077, 16.478], [5.276, 3.036, 19.858], [10.231, 9.712, 16.619], [0.483, 8.329, 23.927], [8.381, 8.825, 16.535], [5.684, 10.078, 21.975], [5.438, 10.07, 19.918], [3.796, 9.735, 18.45], [0.099, 6.437, 19.834], [0.437, 3.077, 21.968], [5.732, 1.328, 23.932], [2.966, 3.078, 22.168], [8.543, 8.33, 23.985], [4.438, 3.077, 23.559], [3.915, 3.027, 18.348], [7.101, 1.33, 22.46], [3.29, 1.329, 23.982], [5.077, 7.482, 15.631], [9.615, 8.257, 19.656], [7.102, 4.829, 22.459], [6.781, 1.303, 20.373], [5.391, 6.57, 19.934], [0.132, 10.222, 19.843], [0.434, 10.077, 21.97], [6.769, 4.832, 20.226], [0.435, 6.579, 21.97], [8.544, 4.831, 23.984], [7.951, 8.37, 18.409], [7.099, 8.33, 22.462], [1.853, 4.827, 22.453], [1.526, 1.296, 20.246], [2.88, 4.763, 18.381], [2.811, 1.263, 18.369], [0.004, 5.242, 15.693], [4.434, 10.078, 23.56], [1.594, 8.331, 20.178], [0.036, 0.594, 15.403], [4.268, 4.853, 19.948], [7.748, 4.783, 18.39], [1.852, 1.329, 22.452], [9.688, 6.579, 23.556], [6.698, 6.718, 18.434], [5.732, 4.828, 23.929], [1.538, 4.838, 20.259], [4.435, 6.577, 23.559], [5.687, 3.078, 21.974], [8.001, 1.457, 18.788], [9.423, 4.878, 19.933], [1.119, 6.06, 18.051], [3.29, 8.328, 23.981], [6.641, 10.19, 18.275], [0.483, 1.329, 23.924], [4.273, 1.229, 19.958], [6.631, 2.975, 18.374], [9.494, 1.457, 20.176], [0.164, 3.144, 19.744], [2.962, 10.079, 22.169], [8.212, 10.079, 22.172], [5.731, 8.328, 23.934], [3.08, 8.341, 19.236], [5.421, 10.052, 15.844], [1.342, 2.851, 12.007], [9.179, 10.355, 18.324], [5.226, 5.773, 15.83], [8.248, 4.108, 14.456], [6.722, 4.997, 16.484], [4.347, 8.338, 20.483], [10.045, 6.703, 10.597], [1.457, 3.061, 18.177], [6.971, 8.057, 11.891], [0.712, 5.311, 12.603], [0.469, 7.823, 16.246], [9.172, 6.411, 17.815], [1.892, 6.888, 14.185], [3.642, 6.82, 18.601], [1.661, 2.44, 15.133], [3.695, 5.088, 16.493]]}, "structure_after_r2SCAN": {"cell_angstrom": [10.5, 10.5, 29.0], "elements": "O O O Si O Si Si Si Si O O O Si O O Si O O Si O Si O O Si O Si O Si O Si O O O O O Si O O Si O Si O O O O O O Si O O O O O O O Si O Si Si Si Si O Si O O O O O Si O O O O Hf O Hf Hf O O O O O O O O O Hf Hf O O O Hf O Hf O O O O Hf O Hf O O O Hf O Hf Hf O O O O Hf Hf Hf O Hf Hf O Hf O O O Hf Hf Hf O O O Hf O Hf O O O O O O O O Hf O O O Ge Ba O O Ge Ba O O Ba O Ba O O O Ba O Ba O", "tags": "101001111001011111000011000010001111110101010010000100011110101101010100221221221222211121211122222122112111212212211112111122121221112121111222111111111111111111", "positions_angstrom": [[2.328, 4.951, 10.179], [8.64, 5.703, 7.295], [2.181, 9.774, 8.906], [5.654, 4.928, 6.485], [6.681, 10.021, 8.595], [5.36, 0.319, 8.3], [-0.073, 7.37, 16.267], [1.968, 4.517, 11.687], [1.271, 4.573, 8.935], [6.353, 4.644, 7.932], [8.553, 8.902, 7.177], [0.108, 0.772, 11.547], [1.719, 0.686, 8.276], [7.919, 0.478, 11.796], [5.748, 4.811, 11.198], [9.335, 10.308, 11.185], [4.426, 9.702, 7.555], [9.472, 8.92, 11.955], [2.967, 1.622, 5.707], [2.766, 3.223, 5.396], [8.082, 9.222, 8.674], [2.188, 3.916, 7.765], [7.891, 7.941, 9.618], [1.436, 1.56, 11.12], [8.873, 7.211, 5.148], [7.969, 4.474, 8.142], [9.904, 9.843, 5.136], [2.728, 4.519, 6.35], [8.088, 5.64, 12.136], [0.227, 0.651, 5.677], [0.451, 7.987, 6.518], [4.494, 1.259, 5.214], [7.113, 1.791, 14.092], [9.156, 10.184, 9.552], [8.019, 4.585, 9.74], [3.399, 8.811, 8.417], [1.523, 1.677, 9.521], [4.419, 6.928, 11.999], [8.563, 2.838, 5.754], [4.538, 9.476, 11.808], [8.208, 5.837, 5.724], [7.56, 3.08, 11.876], [2.876, 1.287, 7.301], [2.842, 0.896, 11.658], [8.455, 3.114, 7.368], [5.592, 3.574, 5.62], [2.149, 8.166, 11.493], [9.53, 8.482, 5.964], [0.432, 0.506, 7.293], [6.58, 5.996, 5.677], [1.726, 0.815, 5.015], [10.491, 3.99, 9.581], [4.114, 5.325, 6.611], [0.811, 6.047, 8.304], [7.326, 1.817, 5.339], [4.774, 5.375, 12.346], [4.658, 0.741, 9.717], [4.371, 0.53, 11.286], [3.687, 8.164, 11.198], [1.43, 6.865, 7.052], [7.049, 1.664, 12.505], [1.761, 5.754, 5.901], [7.368, 4.556, 11.2], [3.42, 4.512, 12.512], [8.563, 4.352, 5.068], [5.451, 1.357, 12.168], [5.712, 1.647, 7.452], [4.183, 8.16, 9.671], [5.797, 2.002, 5.882], [5.525, 5.412, 13.786], [2.737, 7.598, 7.682], [9.898, 2.016, 5.373], [8.121, 4.063, 21.556], [9.595, 11.062, 22.941], [1.055, 11.248, 17.485], [9.597, 4.062, 22.941], [1.758, 9.312, 21.838], [6.761, 9.404, 19.699], [0.391, 5.81, 23.309], [2.871, 7.562, 21.553], [9.037, 4.052, 17.569], [5.592, 7.564, 21.36], [8.45, 2.313, 23.37], [3.199, 5.812, 23.368], [8.119, 7.565, 21.557], [3.182, 2.021, 15.917], [5.188, 4.005, 19.257], [10.072, 10.742, 15.969], [0.39, 9.313, 23.312], [8.284, 9.767, 15.932], [5.591, 11.062, 21.36], [5.35, 11.04, 19.305], [3.7, 10.695, 17.86], [0.017, 7.42, 19.232], [0.344, 4.061, 21.353], [5.639, 2.312, 23.316], [2.873, 4.062, 21.553], [8.45, 9.314, 23.37], [4.345, 4.061, 22.943], [3.824, 4.001, 17.773], [7.008, 2.314, 21.845], [3.198, 2.313, 23.366], [5.276, 8.112, 14.776], [9.522, 9.24, 19.138], [7.01, 5.813, 21.843], [6.701, 2.259, 19.765], [5.325, 7.556, 19.318], [0.043, 11.183, 19.22], [0.342, 11.061, 21.354], [6.692, 5.827, 19.645], [0.342, 7.563, 21.354], [8.451, 5.815, 23.369], [7.89, 9.324, 17.814], [7.006, 9.314, 21.846], [1.76, 5.811, 21.838], [1.428, 2.281, 19.641], [2.813, 5.744, 17.805], [2.734, 2.222, 17.771], [-0.089, 6.175, 15.23], [4.342, 11.062, 22.944], [1.514, 9.31, 19.562], [-0.318, 1.823, 14.958], [4.2, 5.84, 19.344], [7.714, 5.738, 17.839], [1.759, 2.313, 21.837], [9.595, 7.563, 22.941], [6.615, 7.684, 17.814], [5.64, 5.812, 23.314], [1.467, 5.816, 19.653], [4.343, 7.561, 22.944], [5.594, 4.061, 21.359], [7.903, 2.394, 18.168], [9.368, 5.828, 19.334], [1.068, 7.083, 17.466], [3.197, 9.312, 23.366], [6.55, 11.155, 17.674], [0.39, 2.313, 23.309], [4.191, 2.195, 19.358], [6.562, 3.94, 17.815], [9.398, 2.418, 19.542], [0.087, 4.099, 19.124], [2.87, 11.063, 21.554], [8.119, 11.063, 21.557], [5.638, 9.312, 23.319], [3.003, 9.298, 18.639], [5.269, 10.832, 15.242], [1.45, 2.98, 11.904], [9.077, 11.265, 17.734], [5.321, 6.463, 15.255], [8.367, 4.24, 14.359], [6.833, 5.842, 15.99], [4.253, 9.307, 19.899], [10.076, 6.771, 10.546], [1.378, 4.051, 17.566], [7.049, 8.133, 12.164], [1.01, 5.434, 12.566], [0.375, 8.822, 15.652], [9.126, 7.444, 17.309], [1.928, 7.483, 13.841], [3.593, 7.81, 17.967], [1.579, 3.543, 14.719], [3.708, 6.007, 15.939]]}, "run_times": ["melt and quench of 2 cells with the learned potential PET-MAD, 64 runs (162 atoms): 2,371 to 5,927 s each on 4 vCPUs (AMD EPYC, Intel Xeon).", "r²SCAN relaxation, 126 runs (162 atoms): 121 to 983 s each on 16 vCPUs (AMD EPYC, Intel Xeon).", "HSE06 single point, 4 runs (162 atoms): 377 to 1,024 s each on 16 vCPUs (AMD EPYC, Intel Xeon).", "r²SCAN relaxation (162 atoms): 635 s on 16 vCPUs (AMD EPYC)."]}